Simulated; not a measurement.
{"formula": "CaTi2SnO6", "space_group": "Amm2", "property": "Seebeck coefficient against doping and temperature", "of": {"carriers": "holes"}, "method": {"name": "Boltzmann equation at a constant relaxation time, on r²SCAN's bands with spin–orbit coupling", "program": "The DFT code and BoltzTraP2 26.3.1", "known_error": "In our only tests with gaps over 1 eV in r²SCAN, on three oxides and TiCoSb, whose gaps reach 2.2 eV, it fell short of all 14 measured coefficients, typically by a third."}, "notes": ["BoltzTraP2 interpolated the bands from 217 k-points that symmetry leaves distinct, and misses further points near the edges by about 1 meV.", "Each mass is that of one parabolic band with as many holes and the same conductivity or Seebeck coefficient.", "The values without an axis are for grains of all orientations side by side.", "While one sign of carrier conducts, the coefficient depends on how the relaxation time changes with energy, and not on its length. The second set of values has scattering in proportion to the density of states, which in doped crystals missed measurements by more, nearly always falling short, and sometimes had the wrong sign.", "The highest power factor is sought among the dopings of 10¹⁷ to 10²¹ per cm³ that give the coefficient the carriers' own sign, and leave the Fermi level within 0.5 eV of the gap.", "Doping only moves the Fermi level in the static crystal's bands, which is crude at 10²¹ per cm³. Phonon drag and polarons are left out, and whether the crystal can be so doped or so heated isn't calculated.", "The remaining notes are on the crystal's structure and ground state.", "The gap in r²SCAN is typically 20 to 30% too narrow, by our tests."], "caution": "Some of these results are doubtful; see the notes after them.", "values": {"net_doping_per_cm3": [1e+18, 1e+19, 1e+20, 1e+21], "seebeck_coefficient_microvolt_per_K": {"300 K": [573, 376, 183, 47], "600 K": [653, 455, 259, 92], "900 K": [702, 504, 307, 127]}, "seebeck_coefficient_with_scattering_by_density_of_states_microvolt_per_K": {"300 K": [540, 342, 153, 17], "600 K": [611, 412, 217, 40], "900 K": [652, 453, 256, 69]}, "seebeck_coefficient_by_axis_microvolt_per_K": {"a": {"300 K": [580, 382, 189, 44], "600 K": [653, 455, 258, 78], "900 K": [692, 494, 296, 106]}, "b": {"300 K": [609, 411, 215, 64], "600 K": [690, 492, 295, 119], "900 K": [740, 541, 344, 158]}, "c": {"300 K": [565, 367, 175, 41], "600 K": [642, 444, 248, 82], "900 K": [690, 492, 296, 117]}}, "conductivity_over_relaxation_time_1e18_per_ohm_m_s": {"300 K": [0.022, 0.22, 2.2, 19], "600 K": [0.021, 0.21, 2.0, 17], "900 K": [0.018, 0.18, 1.8, 15]}, "conductivity_over_relaxation_time_by_axis_1e18_per_ohm_m_s": {"a": {"300 K": [0.0082, 0.082, 0.83, 7.4], "600 K": [0.0079, 0.079, 0.78, 6.4], "900 K": [0.0067, 0.067, 0.65, 5.2]}, "b": {"300 K": [0.0097, 0.098, 1.1, 14], "600 K": [0.012, 0.12, 1.2, 14], "900 K": [0.012, 0.12, 1.3, 13]}, "c": {"300 K": [0.049, 0.49, 4.7, 34], "600 K": [0.042, 0.42, 4.1, 31], "900 K": [0.034, 0.34, 3.4, 26]}}, "undoped_seebeck_coefficient_microvolt_per_K": {"900 K": 144}, "undoped_seebeck_coefficient_with_scattering_by_density_of_states_microvolt_per_K": {"900 K": 389}, "undoped_seebeck_coefficient_by_axis_microvolt_per_K": {"a": {"900 K": -709}, "b": {"900 K": -245}, "c": {"900 K": 1211}}, "undoped_conductivity_over_relaxation_time_1e18_per_ohm_m_s": {"900 K": 5.2e-05}, "undoped_conductivity_over_relaxation_time_by_axis_1e18_per_ohm_m_s": {"a": {"900 K": 4.9e-05}, "b": {"900 K": 5e-05}, "c": {"900 K": 5.7e-05}}, "undoped_carriers_of_each_sign_per_cm3": {"900 K": 1600000000000000.0}, "fermi_level_below_the_valence_band_top_eV": {"300 K": [-0.11, -0.05, 0.02, 0.18], "600 K": [-0.28, -0.16, -0.03, 0.17], "900 K": [-0.46, -0.28, -0.1, 0.13]}, "conductivity_mass_in_electron_masses": {"300 K": [1.3, 1.3, 1.3, 1.5], "600 K": [1.4, 1.4, 1.4, 1.7], "900 K": [1.6, 1.6, 1.6, 1.9]}, "seebeck_mass_in_electron_masses": {"300 K": [1.9, 1.9, 1.8, 1.6], "600 K": [1.7, 1.7, 1.7, 1.6], "900 K": [1.7, 1.7, 1.7, 1.6]}, "highest_power_factor_over_relaxation_time_1e10_W_per_m_K2_s": {"300 K": 7.6, "600 K": 17, "900 K": 25}, "doping_at_that_power_factor_per_cm3": {"300 K": 1e+20, "600 K": 4e+20, "900 K": 6e+20}, "seebeck_coefficient_at_that_power_factor_microvolt_per_K": {"300 K": 154, "600 K": 156, "900 K": 168}, "gap_of_these_bands_eV": 1.95}, "structure": {"cell": {"a": 3.711, "b": 7.502, "c": 9.218}, "sites": [["Ca", "2a", 0, 0, 0], ["Ti", "4e", 0.5, 0.2485, 0.281], ["Sn", "2a", 0, 0, 0.4975], ["O", "2b", 0.5, 0, 0.366], ["O", "2b", 0.5, 0, 0.8191], ["O", "4d", 0, 0.2383, 0.3482], ["O", "4e", 0.5, 0.1964, 0.0974]], "relaxed_in": "r²SCAN", "starting_structure": "a calculated one, made by putting other elements into a structure from the Materials Project or the Crystallography Open Database and relaxing it with the learned potential PET-OMat"}, "ground_state": {"method": "r²SCAN", "program": "dft", "energy_above_hull_meV_per_atom": 39, "magnetic_order": "none"}, "notes_on_the_results": {"notes": ["The bands have a gap of 1.95 eV, against a gap of 1.95 eV without spin–orbit coupling.", "Within 0.3 eV of their top, the valence bands have maxima at the zone-boundary point k = (0, 0, 1) (one valley). Here k is in the reciprocal axes of the conventional cell. Valleys with a barrier of under 15 meV between them count as one.", "The undoped values hang on the gap, and the coefficient above all on the assumption that electrons and holes have the same relaxation time. At 900 K they hold only for a perfect crystal, since a real one's defects can outnumber so few carriers. At 900 K the coefficient can be tens of μV/K off, since the sums count no state over 18 kT from the Fermi level. At 300 and 600 K the gap is too wide for the sums to give them."]}, "run_times": {"this_property": ["r²SCAN+SOC single point with band energies, 3 runs (10 atoms, 72 k-points): from 11 s (bands at 53 k-points) to 22 s (bands at 133 k-points) on 16 vCPUs, summing to 47 s.", "BoltzTraP2, band interpolation and Boltzmann transport (10 atoms, 12 bands, 217 irreducible k-points): 9 s on 4 vCPUs (AMD EPYC).", "BoltzTraP2, band interpolation and search for valleys (10 atoms, 12 bands, 217 irreducible k-points): 4 s on 4 vCPUs (AMD EPYC).", "Together these used 13 vCPU-minutes."]}}